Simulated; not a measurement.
{"formula": "Tb4Fe3B6", "space_group": "C2/m", "property": "surface energy and work function", "of": {"face": "(1 1 0)", "terminations": ["Tb, with 2 B at 0.26 Å and Tb at 0.52 Å beneath it as cut", "Tb, with 2 B at 0.27 Å and Fe at 0.45 Å beneath it as cut"]}, "method": {"name": "r²SCAN on a slab", "program": "our DFT code", "known_error": "In our r²SCAN tests on four faces of Fe and Ni, work functions were 0.25 to 1.0 eV too low, and Fe's mean surface energy matched measurement; other magnets' are untested."}, "notes": ["The slab was started in the crystal's magnetic order, and no other was tried at the face.", "The surface stress is rough: in our test on one face of a metal, it went from 0.8 to 1.9 N/m with the mesh and the thickness.", "The moments are sizes, for each element's outermost atoms, however deep those lie. Each is within a sphere whose radius is about 0.4 of its atom's shortest bond, so a change in that bond at the face changes the value by that alone.", "The cut breaks 17.8 Tb–Fe (3.15 to 3.31 Å), 15.2 Tb–B (2.64 to 2.66 Å), 10.2 Tb–Tb (3.08 to 3.54 Å), 5.1 B–B (1.77 to 1.78 Å) and 5.1 Fe–B (2.17 to 2.18 Å) bonds per nm², for the two new faces together.", "The slab's two sides differ, so its energy and stress are their means, and any pair of numbers is in the order of the terminations.", "The slab is bare and stoichiometric. A learned potential (PET-OMat) chose its cut and starting positions, from which r²SCAN relaxed it, with its middle held. A reconstruction may have been missed, and no other thickness was tried.", "The remaining notes are on the crystal's structure and ground state.", "Tb is calculated as trivalent, with its 4f electrons held in the core, so their moment and levels are left out. Its PAW file is pslibrary's, regenerated with an added f projector that was set by agreement with VASP.", "r²SCAN puts the magnetic metals Cr, Fe and Co too low in energy beside many of their compounds, so one that has been made can seem unstable, most of all where that element is among its competing phases.", "r²SCAN can give a metal moments that are too large, or that the real one lacks, and can choose the wrong order."], "structure": {"cell": {"a": 9.282, "b": 5.335, "c": 7.558, "beta": 105.34}, "sites": [["Tb", "4i", 0.2253, 0, 0.77], ["Tb", "4i", 0.4433, 0, 0.2313], ["Fe", "2a", 0, 0, 0], ["Fe", "4i", 0.1277, 0, 0.3322], ["B", "4h", 0, 0.1678, 0.5], ["B", "8j", 0.1668, 0.3339, 0.5012]], "relaxed_in": "r²SCAN", "starting_structure": "a calculated one from the Materials Project", "slab": {"atoms": 78, "thickness_A": 13.7, "surface_cell": {"a": 8.2, "b": 10.21, "gamma": 109.9}}}, "values": {"mean_surface_energy_J_per_m2": 1.85, "work_function_eV": [2.64, 2.97], "mean_tensile_surface_stress_averaged_over_directions_N_per_m": 1.8, "outer_atoms_move_out_from_slab_middle_A": [{"Tb": 0.24}, {"Tb": 0.08}], "moment_within_spheres_of_topmost_atoms_μB": [{"Fe": 2.18}, {"Fe": 2.59}], "their_moment_within_spheres_in_the_crystal_μB": [{"Fe": 1.85}, {"Fe": 1.85}]}, "ground_state": {"method": "r²SCAN", "program": "our DFT code", "energy_above_hull_meV_per_atom": 70, "magnetic_order_without_4f_moments": "antiferromagnetic"}, "notes_on_the_results": {"notes": ["Another cut of this face gives 1.92 J/m², as the mean of its two sides.", "Another cut of this face gives 1.94 J/m².", "The remaining notes are on the crystal's structure and ground state.", "The crystal's relaxation began in space group R-3m with 13 atoms in the primitive cell, and didn't keep that symmetry."]}, "run_times": {"this_property": ["The learned potential PET-OMat, first guess at the structure, which DFT may not use (26 atoms): 10 s on 4 vCPUs (AMD EPYC).", "The learned potential PET-OMat, screening and relaxations of candidate slabs, 4 runs: from 73 s (at most 96 atoms, 1 face) to 2.9 min (at most 165 atoms, 7 faces) on 16 vCPUs, summing to 8.7 min.", "Our DFT code, r²SCAN relaxation in a fixed cell, 6 runs (spin-polarised, cell with vacuum): from 2.3 min (52 atoms, 28 k-points, 5 steps) to 41 min (78 atoms, 20 k-points, 14 steps) on 16 vCPUs, summing to 97 min.", "Our DFT code, r²SCAN single point, 9 runs (spin-polarised): from 3.3 min (26 atoms, 594 k-points) to 56 min (78 atoms, 44 k-points, cell with vacuum) on 16 vCPUs, summing to 2.4 h.", "Together these used 67 vCPU-hours.", "These runs were for 6 cuts of its faces together."]}}